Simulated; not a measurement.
{"formula": "SrNbF7", "space_group": "P2_1/m", "property": "lattice thermal conductivity", "of": {"temperature_K": 600}, "method": {"name": "the phonons' Boltzmann equation with three-phonon, four-phonon and isotope scattering, and wave-like tunnelling between branches, on forces from r²SCAN", "program": "The DFT code, phono3py 4.13 and FourPhonon 1.3, with our own scripts for the force constants", "known_error": "In our tests near 300 K, some in PBEsol, crystals that were too anharmonic for this method or had imaginary modes came out at 0.3 to 4 times the measured value."}, "notes": ["The crystal is taken as perfectly ordered, and any mixing of its elements on one kind of site, as in a solid solution, would usually lower the conductivity, and greatly if their masses differ widely.", "An element's sites are numbered in the order in which the structure lists them.", "Wavevectors q are in the reciprocal axes of the conventional cell.", "The remaining notes are on the crystal's structure and ground state.", "The gap of a halide in r²SCAN is typically 25 to 35% too narrow, by our tests."], "caution": "Some of these results are doubtful; see the notes after them.", "structure": {"cell": {"a": 4.872, "b": 7.216, "c": 6.716, "beta": 94.32}, "sites": [["Sr", "2e", 0.0312, 0.25, 0.3193], ["Nb", "2e", 0.4642, 0.25, 0.783], ["F", "2e", 0.1667, 0.25, 0.9546], ["F", "2e", 0.5812, 0.25, 0.5055], ["F", "2e", 0.6491, 0.25, 0.0525], ["F", "4f", 0.1908, 0.0756, 0.6418], ["F", "4f", 0.325, 0.5267, 0.2153]], "relaxed_in": "r²SCAN", "starting_structure": "a calculated one from the Open Quantum Materials Database"}, "values": {"conductivity_W_per_m_K": null}, "ground_state": {"method": "r²SCAN", "program": "dft", "energy_above_hull_meV_per_atom": 0, "magnetic_order": "none"}, "notes_on_the_results": {"notes": ["The conductivity isn't settled, since at 600 K the calculated widths of its phonons are on average 13.1% of their frequencies, and we trust this perturbation theory only up to 8%. Without four-phonon scattering, whose calculated rates are unsure once they are so high, the mean width would be 7.4%. The fitted force constants give no imaginary phonon.", "The solution itself came to 0.87 W/(m K), as a mean over directions. That and the figures below may be far off, and count as no values. In our tests, crystals that were too anharmonic mostly came out at 0.4 to 0.9 times their measured conductivities, but CuI at 4 times. The force constants were fitted to the forces in 78 randomly displaced supercells, with Born charges found by perturbation theory with r²SCAN.", "By direction, the solution came to 0.84 W/(m K) along a, 0.86 along b and 0.92 along c.", "The heat capacity is 3.00 MJ/(m³ K). In displacements as large as classical thermal motion's, the cubic forces are 22% of the harmonic ones. The strongest bonds set that figure, which says little of a loosely held atom. Over all the modes, most of which carry little heat, the phonons' widths are on average 13.1% of their frequencies, and would be 7.4% without four-phonon scattering. Four-phonon collisions make 33% of the scattering of those that carry the heat.", "Half of the heat is carried by phonons below 63 cm⁻¹, and nine tenths below 547, in a spectrum that reaches 679. Half is carried by free paths of over 0.95 nm, in modes that hold 1.8% of the heat capacity. Half is carried by phonons that are faster than 2.1 km/s, and half by those that live longer than 0.51 ps. These medians follow whichever modes still carry the heat, so more scattering can raise them.", "By frequency, in steps of 100 cm⁻¹ from zero, the shares of the heat are 64, 14, 3, 4, 3, 5 and 7%. By branch, counted from the lowest at each wavevector, the first 6 carry 18, 20, 13, 6, 2 and 2%, and the other 48 together 39%.", "These are the 8 modes with the largest shares of the heat on this mesh of 441 wavevectors, each with its number of equivalent wavevectors, its frequency, speed and lifetime, and their joint share: branch 1 at q = (1/9, 0, −1/7), ×2, 25 cm⁻¹, 2.7 km/s, 7.6 ps, 2.1%; branch 3 at q = (0, 1/7, 0), ×2, 32 cm⁻¹, 4.7 km/s, 2.5 ps, 2.0%; branch 2 at q = (1/9, 0, 0), ×2, 24 cm⁻¹, 3.4 km/s, 3.8 ps, 1.9%; branch 3 at q = (0, 0, 1/7), ×2, 34 cm⁻¹, 4.6 km/s, 2.1 ps, 1.8%; branch 3 at q = (1/9, 0, 0), ×2, 33 cm⁻¹, 4.2 km/s, 2.3 ps, 1.8%; branch 2 at q = (0, 0, 1/7), ×2, 21 cm⁻¹, 3.1 km/s, 4.5 ps, 1.8%; branch 2 at q = (0, 1/7, 0), ×2, 17 cm⁻¹, 2.6 km/s, 6.5 ps, 1.6%; branch 2 at q = (1/9, 1/7, 0), ×4, 29 cm⁻¹, 3.1 km/s, 2.5 ps, 1.6%. The modes nearest Γ also stand for the longer waves that the mesh misses, so their shares, and those of the lowest frequencies, depend on the mesh. The four-phonon rates are sampled at random, so the lifetime and share of a mode that is scattered mostly that way can be far off.", "It would be 29% higher without four-phonon scattering, the same with one isotope of each element, and the same by relaxation times. Tunnelling between modes gives 59% of it, or 0.51 W/(m K), which is left out of the shares of the heat above. Our own correction for the longest sound waves, which phono3py's mesh samples poorly, gives 5% of the conductivity. In grains of 100 nm, whose walls scatter every phonon, it is 0.86 W/(m K), or 99% as much. That includes 0.51 W/(m K) of tunnelling, which was calculated again with the walls' scattering added to the modes' widths. Of the heat in those grains, tunnelling aside, half is carried below 68 cm⁻¹ and nine tenths below 553, and the lowest three branches carry 49%. With tunnelling, the conductivity within such a grain is 0.82 W/(m K) along a, 0.85 along b and 0.90 along c. Tunnelling isn't calculated again for the mean values without four-phonon scattering and with one isotope of each element, but is held at 0.51 W/(m K).", "By the fitted force constants, the lowest optical mode at Γ is 43 cm⁻¹, with 88% of its kinetic energy on F (35% on F5 and 25% on F3); and the lowest mode of the waves that double the cell, at q = (1/2, 1/2, 1/2), is 43 cm⁻¹, with 67% of its kinetic energy on F (25% on F5 and 18% on F3), 16% on Nb and 16% on Sr. A mode can be low because its atoms are heavy, so these shares needn't show which atom is held most loosely.", "At 600 K its phonons are strongly damped. Heat then also shifts their frequencies, which is left out, and can change the value by a third or more.", "A separate calculation of its harmonic spectrum, by frozen waves, found no imaginary mode at its own wavevectors."]}, "run_times": {"this_property": ["Drawing of randomly displaced supercells: 3 s on 4 vCPUs (Intel Xeon).", "r²SCAN single point, 76 runs: from 5 s (54 atoms, 2×2×2 k-mesh) to 20 s (90 atoms, 2×2×2 k-mesh) on 16 vCPUs (AMD EPYC), summing to 13 min.", "r²SCAN single point, 6 runs (54 atoms): from 14 s (4 k-points) to 19 s (6 k-points) on 4 vCPUs (AMD EPYC), summing to 98 s.", "r²SCAN DFPT permittivity and Born charges with their ground state (18 atoms, 40 k-points, further k-points of its own for the field's response): 14 s on 16 vCPUs (AMD EPYC).", "phono3py and FourPhonon, phonon Boltzmann transport with three-phonon scattering and randomly sampled four-phonon processes, after a fit of force constants to given forces (18 atoms, 441 three-phonon q-points): 6.5 min on 16 vCPUs (AMD EPYC).", "Together these used 5.4 vCPU-hours."]}}